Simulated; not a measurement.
{"formula": "InSiSe3", "space_group": "C2/m", "property": "orbital make-up of the electronic states", "method": {"name": "r²SCAN+rVV10, with Löwdin's projections of the states", "program": "our DFT code", "known_error": "In our tests on 61 crystals, our DFT code and VASP agreed within 0.05 eV on a centre and 1 point on a share nine times in ten, but another choice of orbitals often changes a share by 10 to 60% of itself, and typically moves a centre by 0.1 eV, or by 0.3 for an early metal's d and 0.7 for a metal's p."}, "notes": ["Our DFT code projects the states on free atoms' orbitals, made orthogonal by Löwdin's method, and our own script averages over energy, so counts and shares are approximate.", "A shell's centre is the mean energy of the middle 80% of its filled states, over all its element's atoms, and its marks are the means around their 10% and 90% points. Its count includes its share of the bonds, so a formally empty shell has one too.", "Energies are from the valence-band top, and states are counted down to −17 eV. A shell may have gaps between its marks, so its centre is a mean and needn't be a level. Weight in a distant band can pull a mark far out, and the centre too.", "The shares of the highest filled and the lowest empty state are means over any states that are degenerate with them. Those within 0.3 eV can differ, since a flatter band nearby can outweigh that state.", "These states are calculated without spin–orbit coupling, which would split In 5p and Se 4p."], "caution": "Some of these results are doubtful; see the notes after them.", "values": {"filled_shells": {"In 5s": {"electrons_per_atom": 1.1, "centre_eV": -5.41, "lower_mark_eV": -9.8, "upper_mark_eV": -1.3}, "In 5p": {"electrons_per_atom": 1.6, "centre_eV": null, "lower_mark_eV": null, "upper_mark_eV": -1.0}, "Si 3p": {"electrons_per_atom": 2.3, "centre_eV": null, "lower_mark_eV": null, "upper_mark_eV": -3.0}, "Se 4p": {"electrons_per_atom": 4.4, "centre_eV": -3.03, "lower_mark_eV": -6.4, "upper_mark_eV": -1.0}}, "shares_within_0.3_eV_of_the_valence_band_top_percent": {"Se 4p": 68, "In 5s": 14, "In 5p": 12, "Si 3p": 2, "the rest": 4}, "shares_within_0.3_eV_of_the_conduction_band_bottom_percent": {"Se 4p": 34, "In 5s": 32, "Si 3p": 10, "In 5p": 4, "the rest": 20}, "shares_of_the_highest_filled_state_percent": {"Se 4p": 72, "In 5s": 14, "In 5p": 9, "Si 3p": 1, "the rest": 3}, "shares_of_the_lowest_empty_state_percent": {"Se 4p": 24, "Si 3p": 21, "In 5s": 7, "In 5p": 4, "the rest": 43}}, "structure": {"cell": {"a": 13.063, "b": 3.724, "c": 10.424, "beta": 91.78}, "sites": [["In", "4i", 0.0912, 0, 0.4362], ["Si", "4i", 0.403, 0, 0.2054], ["Se", "4i", 0.1432, 0, 0.9197], ["Se", "4i", 0.3118, 0, 0.3888], ["Se", "4i", 0.4239, 0, 0.7574]], "relaxed_in": "r²SCAN+rVV10", "starting_structure": "a calculated one from the Alexandria database"}, "ground_state": {"method": "r²SCAN+rVV10", "program": "our DFT code", "energy_above_hull_meV_per_atom": 112, "magnetic_order": "none"}, "notes_on_the_results": {"notes": ["Part of In 5p lies far down, among the s bands, which pull its lower mark down to −13.9 eV, and can pull its centre too, which comes out at −5.14 eV, so neither is given as a value.", "Part of Si 3p lies far down, among the s bands, which pull its lower mark down to −13.5 eV, and can pull its centre too, which comes out at −6.29 eV, so neither is given as a value.", "The rest of the states lies in shells that aren't named, such as most elements' outer s, or in no orbital, as between the atoms. At the lowest empty state it is so large that the named shells are a poor description.", "The remaining notes are on the crystal's structure and ground state.", "The crystal lies 112 meV per atom above another structure of this formula, one built by analogy with a form of InSiTe₃, in space group P-31m.", "At its size, the gap in r²SCAN+rVV10 is typically 20 to 40% too narrow, by our tests, and can be under half the real one."]}, "run_times": {"this_property": ["Our DFT code, r²SCAN+rVV10 single point with density of states (10 atoms, 147 k-points, 1,536-point k-mesh for the density of states): 53 s on 16 vCPUs (AMD EPYC)."]}}